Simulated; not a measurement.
{"formula": "MnTi3Sb2(PO4)6", "space_group": "P1", "property": "refractive index and optical absorption", "method": {"name": "r²SCAN+U by independent particles, moved to HSE06's gap, without excitons, local fields, phonons or spin–orbit coupling", "program": "dft", "known_error": "We have no test on magnets, and in our tests on 54 other crystals with direct gaps over 1.2 eV, it missed the refractive index measured below the gap by 3% on average."}, "notes": ["HSE06 can hold up moments and open a false gap in a compound that is really a metal, as many with one d electron or a mixed valence are.", "The onsets share the error of HSE06's gap. In our tests on 44 magnetic insulators of 3d metals, HSE06 missed the measured gap, mostly an edge of absorption, by 0.7 eV on average, and was usually too wide.", "Coordinates of k are in the reciprocal axes of the conventional cell.", "The remaining notes are on the crystal's structure and ground state.", "In our tests on oxides, the gap in r²SCAN with a U missed measured ones by 0.5 eV on average, and was about as often too wide as too narrow.", "r²SCAN+U can choose the wrong magnetic order, or give one to a crystal that really has none.", "With a U, an order of the d orbitals can distort a crystal far more than it really does."], "caution": "Some of these results are doubtful; see the notes after them.", "structure": {"cell": {"a": 8.589, "b": 8.597, "c": 9.058, "alpha": 117.89, "beta": 90.13, "gamma": 119.95}, "sites": [["Mn", "1a", 0, 0, 0], ["Ti", "1a", 0.196, 0.3819, 0.5682], ["Ti", "1a", 0.5019, 0.9908, 0.4859], ["Ti", "1a", 0.6966, 0.386, 0.0773], ["Sb", "1a", 0.372, 0.7246, 0.0867], ["Sb", "1a", 0.8635, 0.7219, 0.5844], ["P", "1a", 0.099, 0.4744, 0.2622], ["P", "1a", 0.2964, 0.1722, 0.7591], ["P", "1a", 0.3807, 0.1632, 0.257], ["P", "1a", 0.5942, 0.8847, 0.7667], ["P", "1a", 0.7933, 0.88, 0.2569], ["P", "1a", 0.8853, 0.4686, 0.7639], ["O", "1a", 0.0719, 0.5045, 0.7446], ["O", "1a", 0.1041, 0.3116, 0.0983], ["O", "1a", 0.1206, 0.9807, 0.7593], ["O", "1a", 0.1629, 0.4937, 0.4301], ["O", "1a", 0.2061, 0.9912, 0.0989], ["O", "1a", 0.2344, 0.2936, 0.7288], ["O", "1a", 0.2566, 0.6975, 0.281], ["O", "1a", 0.3466, 0.0553, 0.5962], ["O", "1a", 0.3531, 0.2816, 0.4288], ["O", "1a", 0.4431, 0.6783, 0.7457], ["O", "1a", 0.4526, 0.0288, 0.2772], ["O", "1a", 0.4546, 0.3089, 0.926], ["O", "1a", 0.5444, 0.3214, 0.2286], ["O", "1a", 0.5465, 0.8835, 0.5996], ["O", "1a", 0.5897, 0.8335, 0.2833], ["O", "1a", 0.6311, 0.0791, 0.9305], ["O", "1a", 0.7214, 0.2565, 0.5979], ["O", "1a", 0.7781, 0.874, 0.0873], ["O", "1a", 0.7853, 0.8986, 0.7643], ["O", "1a", 0.7964, 0.7003, 0.2463], ["O", "1a", 0.8528, 0.4727, 0.9287], ["O", "1a", 0.8697, 0.6435, 0.7623], ["O", "1a", 0.9175, 0.463, 0.2506], ["O", "1a", 0.9435, 0.0918, 0.4175]], "relaxed_in": "r²SCAN+U (U = 1.7 eV on Mn and 1.4 eV on Ti)", "starting_structure": "a calculated one from the Alexandria database"}, "values": {"refractive_index_at_long_wavelengths": 1.85, "electronic_permittivity": 3.41, "refractive_index_at_589_nm": 1.8, "refractive_index_at_589_nm_by_polarisation": {"nearly perpendicular to the ab plane": 1.72, "at 22° from a": 1.83, "at 9° from b": 1.84}, "birefringence_at_long_wavelengths": 0.144, "birefringence_at_589_nm": 0.119, "abbe_number": null, "onset_of_direct_absorption_at_1_per_μm_eV": 1.44, "onset_above_band_gap_eV": 0.0, "onset_of_direct_absorption_at_10_per_μm_eV": 1.52, "direct_absorption_at_589_nm_per_μm": 0, "efficiency_of_an_ideal_solar_cell_0.5_μm_thick_by_direct_absorption_percent": 15.5}, "ground_state": {"method": "r²SCAN+U", "program": "dft", "energy_above_hull_meV_per_atom": 75, "magnetic_order": "ferrimagnetic", "kind_of_order_is_decided_in_this_method": false}, "notes_on_the_results": {"notes": ["Every transition is moved up by 0.88 eV, which makes the least direct gap 1.44 eV, as in HSE06. That is also its band gap.", "The transition across r²SCAN+U's least direct gap, at the zone-boundary point k = (0, 0.5, 0), is forbidden or nearly so: its Kane energy 2|p|²/m is under 0.01 eV. No transition at that point up to 3.0 eV higher has a mean Kane energy of 1 eV. But absorption is strong just above that gap, so the transition across the least direct gap doesn't describe the edge.", "Some polarisation reaches 1 per μm at 1.44 eV, but from 1.82 to 2.34 eV none does, and only at 2.41 eV do they all. The first polarisation lies at 37° from c and the last at 19° from b, 83° apart. In between, the strongest absorption falls back to 0.00 per μm, at 1.96 eV.", "Up to 8 eV, the mean ε₂, smoothed by 0.1 eV, has 5 peaks, of which the lowest in energy and the most prominent are 1.4 at 1.5 eV, 0.29 at 3.3 eV, 2.4 at 5.8 eV and 2.9 at 6.8 eV.", "The mean index rises by 0.1006 from 656 to 486 nm, for an Abbe number of 7.9, which doesn't count, since the crystal absorbs at or near those wavelengths.", "Sunlight (AM1.5G) offers 31.3 mA/cm² above the band gap of 1.44 eV, of which a film 500 nm thick on a mirror, with no reflection at its front, absorbs 15.0. With only the radiative loss of a perfect absorber with that gap, a film's efficiency would be 15.5%. That is as uncertain as the absorption near the edge.", "The shift exceeds the gap that it corrects, so the strength of the absorption near the edge is uncertain. Where that absorption is strong, the index is uncertain too, even at long wavelengths. In a magnet one shift for all transitions is crude, and those within an ion's own shell, which colour many such crystals, are missing. If p, d or f levels of Sb form a band edge, spin–orbit coupling mixes them, which can brighten a weak or forbidden transition, though not one that parity forbids, and can shrink the spread between polarisations.", "A weaker band lies below the main absorption, and the onset at 1 per μm may be either's.", "The remaining notes are on the crystal's structure and ground state.", "The crystal's relaxation began in space group R3 with 36 atoms in the primitive cell, and didn't keep that symmetry.", "Started from a learned potential's guess instead, DFT relaxes the crystal into another form, with space group P1 and 13.40 Å³ per atom, which is 7 meV per atom lower, and which the energy above the hull doesn't count.", "The magnetic order is undecided, since the lowest states are too close to rank with confidence."]}, "run_times": {"this_property": ["HSE06 single point with band energies (36 atoms, 3×3×3 k-mesh, bands at 7 k-points, spin-polarised): 2.9 min on 32 vCPUs (AMD EPYC).", "r²SCAN+U single point with independent-particle optics (36 atoms, 80 k-points, 40-point k-mesh for the optics, 255 bands, k·p interpolation between the k-points, spin-polarised): 3.6 min on 16 vCPUs (AMD EPYC).", "r²SCAN+U single point with independent-particle optics (36 atoms, 80 k-points, 1 k-point for the optics, 66 empty bands, spin-polarised): 5.0 min on 16 vCPUs (AMD EPYC).", "Together these used 3.8 vCPU-hours."]}}